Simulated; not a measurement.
{"formula": "Hf3RuN", "space_group": "Cmcm", "property": "Bader charges", "method": {"name": "r²SCAN, with Bader's analysis of the density", "program": "our DFT code", "known_error": "In our tests on over 100 crystals, our DFT code's and VASP's mean charges of an element differed by 0.01 e in the median, and by about 0.3 e at most, in perchlorates, where our DFT code's match a calculation with all the electrons."}, "notes": ["Sites are numbered by element in the order of the structure's list, and are given only where an element's atoms differ by 0.05 e or more.", "A Bader charge is not an oxidation state: in a salt it's usually smaller, and in an alloy it also counts how the atoms share the space.", "Our own script averages the atoms' charges, and gives any maximum of the density on a bond between two like atoms of a non-metal or metalloid to those atoms.", "Electrons between the atoms, as in an electride, count as an atom's unless the density has a maximum there.", "The values leave out spin–orbit coupling."], "values": {"mean_charges_e": {"Hf": 1.45, "Ru": -2.38, "N": -1.96}, "charges_of_unlike_sites_e": {"Hf1": 1.27, "Hf2": 1.53}, "mean_basin_volumes_Å3": {"Hf": 14.4, "Ru": 25.6, "N": 12.1}}, "structure": {"cell": {"a": 3.25, "b": 11.496, "c": 8.665}, "sites": [["Hf", "4c", 0, 0.055, 0.25], ["Hf", "8f", 0, 0.3682, 0.0583], ["Ru", "4c", 0, 0.7432, 0.25], ["N", "4a", 0, 0, 0]], "relaxed_in": "r²SCAN", "starting_structure": "a calculated one, made by putting other elements into a structure from the Materials Project or the Crystallography Open Database and relaxing it with the learned potential PET-OMat"}, "ground_state": {"method": "r²SCAN", "program": "our DFT code", "energy_above_hull_meV_per_atom": 62, "magnetic_order": "none"}, "run_times": {"this_property": ["Our DFT code, r²SCAN single point with Bader charges (10 atoms, 600 k-points): 53 s on 4 vCPUs (AMD EPYC)."]}}